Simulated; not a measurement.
{"formula": "Sr6Ge5N2", "space_group": "Pmmn", "property": "electric field gradients and quadrupole couplings", "method": {"name": "r²SCAN", "program": "dft", "known_error": "In our tests on 74 crystals, 83 quadrupole couplings of various elements lay typically 10% from the measured ones, and within 25% four times in five, though small ones can be far off."}, "notes": ["The gradients are for atoms at rest. Vzz is the tensor's principal value of largest size. A coupling is the size of eQVzz/h, for the isotope's tabulated quadrupole moment Q (Stone, IAEA, INDC(NDS)-0833, 2021). A site's number counts its element's sites in the structure's order."], "caution": "Some of these results are doubtful; see the notes after them.", "structure": {"origin_choice": 2, "cell": {"a": 4.024, "b": 17.988, "c": 9.112}, "sites": [["Sr", "2a", 0.25, 0.25, 0.241], ["Sr", "2b", 0.25, 0.75, 0.1626], ["Sr", "4e", 0.25, 0.0661, 0.8859], ["Sr", "4e", 0.25, 0.6104, 0.4635], ["Ge", "2a", 0.25, 0.25, 0.5804], ["Ge", "4e", 0.25, 0.0554, 0.2627], ["Ge", "4e", 0.25, 0.6194, 0.8542], ["N", "4e", 0.25, 0.1669, 0.7071]], "relaxed_in": "r²SCAN", "starting_structure": "a calculated one from the Materials Project"}, "values": {"sites": {"Sr1": {"Vzz_1e21_V_per_m2": 5.32, "asymmetry": 0.13, "isotope": "87Sr", "quadrupole_coupling_size_MHz": 39.3, "highest_NQR_line_MHz": 6.54}, "Sr2": {"Vzz_1e21_V_per_m2": 4.5, "asymmetry": 0.51, "isotope": "87Sr", "quadrupole_coupling_size_MHz": 33.2, "highest_NQR_line_MHz": 5.42}, "Sr3": {"Vzz_1e21_V_per_m2": -5.3, "asymmetry": 0.65, "isotope": "87Sr", "quadrupole_coupling_size_MHz": 39.1, "highest_NQR_line_MHz": 6.28}, "Sr4": {"Vzz_1e21_V_per_m2": 5.77, "asymmetry": 0.29, "isotope": "87Sr", "quadrupole_coupling_size_MHz": 42.6, "highest_NQR_line_MHz": 7.05}, "Ge1": {"Vzz_1e21_V_per_m2": -11.0, "asymmetry": 0.82, "isotope": "73Ge", "quadrupole_coupling_size_MHz": 52.3, "highest_NQR_line_MHz": 8.23}, "Ge2": {"Vzz_1e21_V_per_m2": -9.27, "asymmetry": 0.69, "isotope": "73Ge", "quadrupole_coupling_size_MHz": 43.9, "highest_NQR_line_MHz": 7.03}, "Ge3": {"Vzz_1e21_V_per_m2": -9.36, "asymmetry": 0.49, "isotope": "73Ge", "quadrupole_coupling_size_MHz": 44.4, "highest_NQR_line_MHz": 7.25}, "N": {"Vzz_1e21_V_per_m2": -2.4, "asymmetry": 0.7, "Vzz_axis": "at 81° to its shortest bond (to Ge)", "isotope": "14N", "quadrupole_coupling_size_MHz": 1.18, "highest_NQR_line_MHz": 1.1}}}, "ground_state": {"method": "r²SCAN", "program": "dft", "energy_above_hull_meV_per_atom": 0, "magnetic_order": "none"}, "notes_on_the_results": {"notes": ["By Löwdin's projections, N's p orbital along the axis of Vzz holds 1.49 electrons, and the two across it 1.36 each on average. These counts move charge from anions to cations, so they compare only between sites with like neighbours, and to about 0.03 electron. In our tests an imbalance of under 0.2 electron followed the gradient poorly.", "At Sr1, Sr2, Sr3, Sr4, Ge1, Ge2 and Ge3, a coarser mesh of k-points may change the gradient by up to a quarter, or by 0.04 × 10²¹ V/m² where it is small.", "Where the asymmetry is near 1, Vzz's sign and axis say little."]}, "run_times": {"this_property": ["r²SCAN single point with electric field gradients, 2 runs (26 atoms): 14 s (80 k-points) and 22 s (144 k-points) on 16 vCPUs (AMD EPYC).", "r²SCAN single point (26 atoms, 128 k-points): 35 s on 16 vCPUs (AMD EPYC).", "Together these used 19 vCPU-minutes."]}}